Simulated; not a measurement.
{"subject": "A step of wet etching: the Zr–O bond of Zr(OH)₃–OZr(OH)₃, attacked in water by OH⁻, with 3 further water molecules", "context": "The cluster is a free molecule that stands for one site of ZrO₂, with no lattice to hold it. A metal starts with at most four neighbours here, fewer than it has in many solids, and so may react far more easily than its film. Its levels include its uptake of water, which is taken to be fast, so they aren't like for like with a nonmetal's. It can take up only the case's own few waters, which it shares with any second metal, so it may still have too few. The etchant is met in TMAH, KOH and ammonia baths. Clusters and etchants are crossed systematically, so this needn't be a workable etch, and one step's rate isn't a film's etch rate.", "cluster_smiles": "[OH][Zr]([OH])([OH])[O:2][Zr:1]([OH])([OH])[OH]", "etchant_smiles": "[OH-:3]", "numbered_atoms": "1 is the centre, 2 leaves it, and 3 or an atom like it attacks. Protons on N, O, S and halogens are free to move, so the names are of the starting forms.", "total_charge": -1, "method": {"search": "A learned potential (OrbMol-v2), with a correction for the solvent that we fitted to DFT, searched at random for the complexes, intermediates and saddles, with protons passing directly or by way of the other molecules. It kept only paths on which the named etchant breaks the named bond, though a water may bind the centre too, and which leave the cluster's other bonds whole. So an attack by another of the molecules, on another bond or on a capping group may be faster. It also left out structures with a further bridge to a metal, which can be much lower. Most of that search ran on a quicker network that we taught to copy the potential, which then refined the lowest. A second search tried more of the waters on each metal, and other ways of sharing them and their protons, at the minima and saddles of the likelier paths, and a third did so again at those that then seemed to decide the barrier. DFT converged those that seemed clearly lower, and ωB97M-V chose among them. B3LYP-D4 binds each of a metal's ligands about 10 kJ/mol more weakly than ωB97M-V. That, and its liking for H₃O⁺, were then allowed for in choosing those forms, the paths and the side wells. All structures are closed shells, so no path by way of radicals, or of the solid's own electrons and holes, was searched.", "structures_and_vibrations": "B3LYP-D4 in PySCF, in a C-PCM continuum of water with SMD's radii (but at least 2 Å for metals), then converged the lowest candidates, followed each saddle downhill to both its ends by relaxations in short steps, and gave the vibrations, by differences of its forces. Its basis is def2-SVP on H to F, and def2-TZVP on heavier atoms without the main groups' f functions, with diffuse functions on N, chalcogens and halogens. Every structure, vibration and energy here is from DFT or beyond. ", "energies": "Final energies are single points by PySCF, in the def2-TZVPD basis with density fitting, in SMD's continuum of water at 25 °C, with SMD18's radii for Br and I and at least 2 Å for each metal. Elements past Kr have def2's scalar-relativistic core potentials, and there is no other relativity, no spin–orbit coupling and no counterpoise correction. The second continuum is C-PCM, with 1.2 times the van der Waals radii (1.32 Å for H, and at least 2.4 Å for metals) and no surface tensions. The values in a vacuum are on the same structures. There most ions with two or more negative charges don't bind their last electrons, which only the basis holds in. CCSD(T) is a composite estimate of its basis limit in a vacuum, with ωB97M-V's solvation energy added: Hartree–Fock in quadruple zeta, MP2's correlation extrapolated from triple and quadruple zeta (both by PySCF), and Psi4's DLPNO-CCSD(T) less its local MP2 in triple zeta, with its normal cut-offs, but for a tight one on pairs and looser ones on triples. The bases are jun-cc-pV(n+d)Z for H, B to F and Al to Cl, cc-pwCVnZ for the d block, and aug-cc-pwCVnZ less its highest diffuse shell for the heavier p block, with core potentials from Cu on. The d block's outer cores and the heavier p block's d shells are correlated, and other cores are frozen. On 14 small reactions of ours, the local approximation was 0.014 eV (0.6% of their mean size) from canonical CCSD(T) on average, and at most 0.04 eV (3%), and bound every complex a little too weakly.", "charges_and_bond_orders": "Charges, Wiberg's bond orders (both in intrinsic atomic orbitals) and frontier levels are ωB97M-V's in SMD. Atoms are numbered by their lines in that point's own structure, and angles are in degrees.", "free_energies": "A free energy adds to each method's energy the zero-point and thermal terms of a rigid rotor and harmonic oscillator, with Grimme's free-rotor entropy for soft modes, at 1 mol/L. Each state is the lowest arrangement that was found for it, with no symmetry number or entropy of conformers, so values are for one bond. Changes of conformer and of hydrogen bonds, the moves of protons away from an intermediate's centre or within the reactants' and products' complexes, and a metal's uptake of water are all taken to be fast.", "barriers_and_rates": "The barrier is the largest rise in free energy along the path, from the separate reactants, their complex, or any intermediate that is reached before that rise's top. B3LYP-D4, with estimated thermal terms, judges which minima off the path are so reached. But where such a minimum seemed deep enough to raise the barrier, and its way in lay within about 30 kJ/mol of that top, ωB97M-V at 25 °C settles it for all methods. Every method's barrier is along the path that is lowest by ωB97M-V, which needn't be its own lowest. Rates are Eyring's, with no tunnelling or recrossing. The continuum is that of pure water at 25 °C at every temperature, which is a rough stand-in for a hot or concentrated bath, and its own entropy is counted in the energy. Bringing molecules together costs a gas's entropy here, so a barrier from the separate reactants probably grows too fast with temperature, by roughly 15 kJ/mol in 100 K, and these rates give no reliable activation energy."}, "known_errors": "These calculations missed their check against measurements, in every method. On 31 measured rates of molecules in water, ωB97M-V's barriers are 13 kJ/mol (17%) off on average, which is over a hundredfold in rate. It orders 49 of 53 clearly different pairs of molecules' rates rightly, but its differences are about as far off as the measured ones are large. Against 19 etch rates of Si, Ge and their compounds, each taken as one site's barrier, it's 27 kJ/mol (30%) off, and orders only 16 of 21 clear pairs rightly, so it doesn't predict selectivities. Its 22 activation energies are 30 kJ/mol (51%) too low on average. No molecule tested an oxidation, fluoride's attack on Si, or any bond of Si or Ge but Si–O, and nothing tested HfO₂, ZrO₂, a low-k film or any III–V compound but AlN. For metals, ωB97M-V's barriers are 15 kJ/mol (29%) too low on average for eight exchanges on dissolved Al and Ga. Against nine etch rates of metals' oxides they are 44 (54%) too low, and order only 8 of 14 clear pairs rightly. Water's own path also runs in such a bath, so a barrier above water's doesn't mean that this etchant slows the step. In our own tests, three new searches in place of the one, with an earlier and less thorough way of following them up, moved 102 barriers by 4 kJ/mol (6%) on average, 13 of them by over 10, and by at most 26. Converging and vibrating the structures again in a triple-zeta basis on every atom moved 21 smaller cases' barriers by 1.2 kJ/mol (1.4%) on average, and by at most 4. The forces leave out the grid's response. Adding it, on a finer grid, moved 34 structures' free energies by 0.3 kJ/mol on average (0.4% of a typical barrier), and by at most 3.", "separate_reactants": {"about": "The zero of every level is the cluster alone at 1 mol/L, and the etchant together with its waters at 1 mol/L, each in the continuum. Its metal has taken up no more water there, so the other levels include any that it then binds.", "cluster": {"centre": "Zr6", "centre's_charge": 1.84, "centre's_neighbours": [{"atoms": "Zr6–O5", "group": "O(Zr), which leaves", "length_ang": 1.965, "bond_order": 0.93, "charge": -0.84, "hydrogen_bonds_accepted": 0}, {"atoms": "Zr6–O7", "group": "OH", "length_ang": 2.01, "bond_order": 0.8, "charge": -0.86, "hydrogen_bonds_accepted": 1, "angle_from_the_leaving_atom": 103}, {"atoms": "Zr6–O8", "group": "OH", "length_ang": 1.994, "bond_order": 0.86, "charge": -0.87, "hydrogen_bonds_accepted": 0, "angle_from_the_leaving_atom": 111}, {"atoms": "Zr6–O9", "group": "OH", "length_ang": 1.986, "bond_order": 0.89, "charge": -0.86, "hydrogen_bonds_accepted": 0, "angle_from_the_leaving_atom": 114}], "highest_filled_eV": -10.892, "lowest_empty_eV": 0.507}, "etchant_with_its_waters": {"molecules": "OH⁻ + 3 H₂O", "highest_filled_eV": -9.85}}, "mechanism": "hydrolysis, in which the metal's uptake of water isn't counted as a step of its own", "lowest_path_found": [{"point": "the reactants' complex", "molecules": "Zr₂H₁₃O₁₁⁻", "free_energy_at_25_C_kJ_per_mol": {"ωB97M-V": -119.1, "PBE0-D3(BJ)": -83.9, "r²SCAN-D4": -108.4, "LC-ωPBE-D3(BJ)": -109.7, "ωB97M-V in C-PCM": -172.4}, "energy_without_thermal_terms_by_ωB97M-V_kJ_per_mol": -196.8, "centre": "Zr6", "centre's_charge": 1.71, "centre's_neighbours": [{"atoms": "Zr6–O5", "group": "OH(Zr), which leaves", "length_ang": 2.202, "bond_order": 0.43, "charge": -0.84, "hydrogen_bonds_accepted": 0}, {"atoms": "Zr6–O7", "group": "OH", "length_ang": 2.134, "bond_order": 0.55, "charge": -0.88, "hydrogen_bonds_accepted": 1, "angle_from_the_leaving_atom": 82}, {"atoms": "Zr6–O8", "group": "OH", "length_ang": 2.025, "bond_order": 0.81, "charge": -0.88, "hydrogen_bonds_accepted": 0, "angle_from_the_leaving_atom": 90}, {"atoms": "Zr6–O9", "group": "OH", "length_ang": 2.049, "bond_order": 0.76, "charge": -0.91, "hydrogen_bonds_accepted": 0, "angle_from_the_leaving_atom": 94}, {"atoms": "Zr6–O10", "group": "OH", "length_ang": 2.042, "bond_order": 0.79, "charge": -0.9, "hydrogen_bonds_accepted": 0, "angle_from_the_leaving_atom": 168}, {"atoms": "Zr6–O12", "group": "OH₂", "length_ang": 2.324, "bond_order": 0.3, "charge": -0.76, "hydrogen_bonds_accepted": 0, "angle_from_the_leaving_atom": 81}]}, {"point": "saddle 1", "what": "Between the two ends of its descents, Zr6–O5 breaks.", "unstable_mode_per_cm": "72i", "that_mode_mostly_changes": ["O5–Zr6"], "free_energy_at_25_C_kJ_per_mol": {"ωB97M-V": -71.8, "PBE0-D3(BJ)": -43.0, "r²SCAN-D4": -66.1, "LC-ωPBE-D3(BJ)": -62.0, "ωB97M-V in C-PCM": -123.4}, "energy_without_thermal_terms_by_ωB97M-V_kJ_per_mol": -155.7, "centre": "Zr6", "centre's_charge": 1.74, "centre's_neighbours": [{"atoms": "Zr6–O5", "group": "OH(Zr), which leaves", "length_ang": 3.127, "bond_order": 0.06, "charge": -0.9, "hydrogen_bonds_accepted": 0}, {"atoms": "Zr6–O7", "group": "OH", "length_ang": 2.114, "bond_order": 0.58, "charge": -0.88, "hydrogen_bonds_accepted": 1, "angle_from_the_leaving_atom": 81}, {"atoms": "Zr6–O8", "group": "OH", "length_ang": 2.069, "bond_order": 0.68, "charge": -0.91, "hydrogen_bonds_accepted": 1, "angle_from_the_leaving_atom": 62}, {"atoms": "Zr6–O9", "group": "OH", "length_ang": 2.106, "bond_order": 0.59, "charge": -0.88, "hydrogen_bonds_accepted": 1, "angle_from_the_leaving_atom": 79}, {"atoms": "Zr6–O10", "group": "OH", "length_ang": 2.022, "bond_order": 0.82, "charge": -0.88, "hydrogen_bonds_accepted": 0, "angle_from_the_leaving_atom": 80}, {"atoms": "Zr6–O12", "group": "OH", "length_ang": 2.003, "bond_order": 0.86, "charge": -0.86, "hydrogen_bonds_accepted": 0, "angle_from_the_leaving_atom": 172}]}, {"point": "the products' complex", "molecules": "ZrH₈O₆ + ZrH₅O₅⁻", "free_energy_at_25_C_kJ_per_mol": {"ωB97M-V": -76.5, "PBE0-D3(BJ)": -49.8, "r²SCAN-D4": -69.2, "LC-ωPBE-D3(BJ)": -66.7, "ωB97M-V in C-PCM": -125.7}, "energy_without_thermal_terms_by_ωB97M-V_kJ_per_mol": -153.1, "centre": "Zr6", "centre's_charge": 1.66, "centre's_neighbours": [{"atoms": "Zr6–O5", "group": "OH(Zr), which leaves", "length_ang": 4.252, "bond_order": 0, "charge": -0.87, "hydrogen_bonds_accepted": 1}, {"atoms": "Zr6–O7", "group": "OH₂", "length_ang": 2.328, "bond_order": 0.3, "charge": -0.74, "hydrogen_bonds_accepted": 0}, {"atoms": "Zr6–O8", "group": "OH", "length_ang": 2.041, "bond_order": 0.77, "charge": -0.91, "hydrogen_bonds_accepted": 0}, {"atoms": "Zr6–O9", "group": "OH", "length_ang": 2.044, "bond_order": 0.76, "charge": -0.91, "hydrogen_bonds_accepted": 0}, {"atoms": "Zr6–O10", "group": "OH", "length_ang": 2.052, "bond_order": 0.74, "charge": -0.92, "hydrogen_bonds_accepted": 0}, {"atoms": "Zr6–O11", "group": "OH₂", "length_ang": 2.334, "bond_order": 0.3, "charge": -0.75, "hydrogen_bonds_accepted": 0}, {"atoms": "Zr6–O12", "group": "OH", "length_ang": 2.0, "bond_order": 0.87, "charge": -0.88, "hydrogen_bonds_accepted": 0}]}], "barrier": {"at_25_C_kJ_per_mol": {"ωB97M-V": 47.3, "PBE0-D3(BJ)": 40.9, "r²SCAN-D4": 42.3, "LC-ωPBE-D3(BJ)": 47.7, "ωB97M-V in C-PCM": 49.0}, "range_over_the_methods_kJ_per_mol": 8.1, "that_range_as_percent_of_ωB97M-V's_barrier": 17, "by_ωB97M-V_it_runs": "from the reactants' complex to saddle 1", "its_parts_by_ωB97M-V_kJ_per_mol": {"energy_in_a_vacuum": 20.9, "the_continuum": 20.1, "zero_point_energy": 3.0, "thermal_enthalpy": -3.4, "minus_T_times_entropy": 6.7}, "the_same_rise_by_the_structures'_B3LYP-D4_kJ_per_mol": 44.2}, "rates": [{"celsius": 25, "barrier_by_ωB97M-V_kJ_per_mol": 47.3, "log10_of_the_rate_per_second_with_1_mol_per_L_of_etchant": {"ωB97M-V": 4.5, "PBE0-D3(BJ)": 5.6, "r²SCAN-D4": 5.4, "LC-ωPBE-D3(BJ)": 4.4, "ωB97M-V in C-PCM": 4.2}}, {"celsius": 80, "barrier_by_ωB97M-V_kJ_per_mol": 48.5, "log10_of_the_rate_per_second_with_1_mol_per_L_of_etchant": {"ωB97M-V": 5.7, "PBE0-D3(BJ)": 6.6, "r²SCAN-D4": 6.4, "LC-ωPBE-D3(BJ)": 5.6, "ωB97M-V in C-PCM": 5.4}}], "net_reaction": {"about": "That bond's reaction with the neutral reagent, between separate molecules in the continuum with no explicit water, each at 1 mol/L but for water, which is pure. Against eight measured equilibria, ωB97M-V's net reactions are 28 kJ/mol (109%) too favourable for the four in which HF replaces a borate's OH, and 6 (47%) off on average for the rest.", "smiles": "O + [OH][Zr]([OH])([OH])[O][Zr]([OH])([OH])[OH] >> [OH][Zr]([OH])([OH])[OH] + [OH][Zr]([OH])([OH])[OH]", "free_energy_at_25_C_kJ_per_mol": {"ωB97M-V": 3.5, "PBE0-D3(BJ)": 7.0, "r²SCAN-D4": 6.9, "LC-ωPBE-D3(BJ)": 4.0, "CCSD(T)": 14.0, "ωB97M-V in C-PCM": -0.5}, "energy_without_thermal_terms_by_ωB97M-V_kJ_per_mol": 39.0}, "starts_in_the_search": 11190, "series": ["M(OH)₃–OM(OH)₃, in which what changes is the element M", "Zr(OH)₃–OZr(OH)₃ with each etchant"], "structures_ang": {"the separate cluster": ["O -2.193 0.197 0.410", "Zr -0.830 1.626 0.613", "O -0.705 2.315 2.484", "O -1.152 3.175 -0.607", "O 0.803 0.642 0.095", "Zr 1.154 -1.198 -0.498", "O -0.678 -2.026 -0.481", "O 2.355 -2.143 0.782", "O 2.017 -1.304 -2.283", "H -1.859 -0.671 0.086", "H -0.730 1.782 3.292", "H -1.416 3.128 -1.537", "H -1.011 -2.685 -1.108", "H 2.250 -2.194 1.743", "H 1.997 -0.644 -2.992"], "the reactants' complex": ["O 2.138 -3.102 -0.954", "Zr 1.323 -1.638 0.214", "O 3.134 -0.816 0.712", "O -0.553 -2.049 -0.714", "O 0.160 -0.010 1.133", "Zr -1.204 1.636 0.605", "O 0.338 2.054 -0.811", "O -0.512 2.696 2.186", "O -2.801 0.812 1.590", "O -2.310 3.106 -0.281", "O 1.489 -0.098 -1.514", "O -1.859 0.110 -1.021", "O 1.107 -2.712 1.918", "H 1.641 -3.701 -1.527", "H 3.626 -0.170 0.187", "H -1.361 -0.791 -0.935", "H 1.042 0.803 -1.274", "H 0.240 2.476 2.752", "H -3.429 0.172 1.229", "H 0.282 -0.032 2.094", "H 0.136 2.625 -1.565", "H -0.573 -2.604 -1.506", "H 1.041 -0.402 -2.318", "H -1.669 0.426 -1.917", "H -1.992 3.702 -0.973", "H 0.566 -2.490 2.688"], "saddle 1": ["O -3.082 -1.464 -1.298", "Zr -2.175 0.112 -0.384", "O -3.607 0.426 1.032", "O -0.507 -0.125 -1.966", "O -0.910 -0.926 0.834", "Zr 2.203 -0.635 0.802", "O 1.693 1.339 0.242", "O 1.191 -0.166 2.544", "O 1.798 -0.989 -1.234", "O 2.026 -2.613 1.182", "O -2.876 1.612 -1.596", "O 4.179 -0.445 1.062", "O -0.828 1.835 0.385", "H -2.726 -1.925 -2.069", "H -3.571 0.000 1.900", "H -0.379 0.587 -2.608", "H 1.945 1.596 -0.657", "H 0.421 -0.464 -1.698", "H 1.902 -1.907 -1.524", "H -0.404 -0.614 1.609", "H 0.181 1.666 0.341", "H -2.568 2.518 -1.723", "H 1.061 0.769 2.760", "H 4.646 0.403 1.035", "H 1.365 -3.300 1.034", "H -0.977 2.708 -0.007"], "the products' complex": ["O 1.166 -2.275 -0.701", "Zr 0.430 -2.200 1.200", "O -1.365 -1.187 1.370", "O 1.572 -2.829 2.786", "O 1.400 -0.367 1.531", "Zr -0.398 1.907 -1.581", "O -1.662 1.115 0.207", "O -2.077 1.982 -2.739", "O 0.936 2.718 -2.901", "O -0.683 3.687 -0.601", "O 1.332 1.687 -0.028", "O -0.007 -0.029 -1.892", "O -0.469 -4.007 1.160", "H 1.016 -3.058 -1.250", "H -2.186 -1.698 1.330", "H 1.447 -3.742 3.081", "H -1.848 1.751 0.913", "H -2.605 2.787 -2.836", "H 1.439 2.166 -3.516", "H 2.045 -0.216 2.234", "H -1.542 0.214 0.654", "H 1.482 2.464 0.530", "H 1.359 0.877 0.593", "H 0.410 -0.822 -1.493", "H -0.597 3.921 0.332", "H -0.594 -4.847 1.617"]}, "run_times": ["search by a learned potential (OrbMol-v2) plus a model of solvation (26 atoms): 530 s on 32 vCPUs (Intel Xeon).", "convergence of saddles, with the descents to their ends, by B3LYP-D4 in C-PCM water, in PySCF, 2 runs (26 atoms): 726 to 732 s each on 16 vCPUs (AMD EPYC).", "relaxation of the lowest candidates by B3LYP-D4 in C-PCM water, in PySCF, 3 runs (26 atoms): 232 to 635 s each on 16 vCPUs (AMD EPYC).", "search by a learned potential (OrbMol-v2) plus a model of solvation, 5 runs (11 to 26 atoms): 147 to 950 s each on 16 vCPUs (AMD EPYC).", "vibrations by B3LYP-D4 in C-PCM water, in PySCF, 3 runs (26 atoms): 659 to 944 s each on 32 vCPUs (AMD EPYC, Intel Xeon).", "def2-TZVPD single points in PySCF, in four functionals in SMD water, and in ωB97M-V also in C-PCM and a vacuum, 5 runs (26 atoms): 653 to 938 s each on 8 vCPUs (AMD EPYC).", "relaxation of the lowest candidates by B3LYP-D4 in C-PCM water, in PySCF (15 atoms): 233 s on 8 vCPUs (AMD EPYC).", "vibrations by B3LYP-D4 in C-PCM water, in PySCF (15 atoms): 340 s on 16 vCPUs (AMD EPYC).", "relaxation of the lowest candidates by B3LYP-D4 in C-PCM water, in PySCF, 3 runs (3 to 11 atoms): 17 to 136 s each on 4 vCPUs (AMD EPYC).", "vibrations by B3LYP-D4 in C-PCM water, in PySCF, 3 runs (3 to 11 atoms): 7 to 128 s each on 4 vCPUs (AMD EPYC).", "search by a learned potential (OrbMol-v2) plus a model of solvation, 2 runs (3 to 9 atoms): 10 to 228 s each on 4 vCPUs (AMD EPYC).", "def2-TZVPD single points in PySCF, in four functionals in SMD water, and in ωB97M-V also in C-PCM and a vacuum, 4 runs (3 to 15 atoms): 18 to 511 s each on 4 vCPUs (AMD EPYC)."]}